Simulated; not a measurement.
{"formula": "C8H6Br2CdN4", "space_group": "Cmcm", "property": "electric field gradients and quadrupole couplings", "method": {"name": "r²SCAN+rVV10", "program": "dft", "known_error": "In our tests on 74 crystals, 83 quadrupole couplings of various elements lay typically 10% from the measured ones, and within 25% four times in five, though small ones can be far off."}, "notes": ["The gradients are for atoms at rest. Vzz is the tensor's principal value of largest size. A coupling is the size of eQVzz/h, for the isotope's tabulated quadrupole moment Q (Stone, IAEA, INDC(NDS)-0833, 2021). A site's number counts its element's sites in the structure's order.", "Our tests had no ²H, and no ¹⁴N in a molecule. Where water or a CH₃, NH₃ or NH₄ group turns, a measured coupling is an average, and can be far smaller.", "The remaining notes are on the crystal's structure and ground state.", "The gap in r²SCAN+rVV10 is typically 20 to 30% too narrow, by our tests."], "structure": {"cell": {"a": 11.702, "b": 11.861, "c": 7.804}, "sites": [["Cd", "4c", 0, 0.0101, 0.25], ["C", "8g", 0.0629, 0.4904, 0.25], ["C", "8g", 0.1264, 0.3916, 0.25], ["C", "8g", 0.1266, 0.5909, 0.25], ["C", "8g", 0.2446, 0.4008, 0.25], ["N", "8g", 0.2017, 0.9996, 0.25], ["N", "8g", 0.2398, 0.5955, 0.25], ["H", "8g", 0.0855, 0.6727, 0.25], ["H", "8g", 0.0886, 0.3084, 0.25], ["H", "8g", 0.2014, 0.8269, 0.25], ["Br", "8f", 0, 0.1651, 0.5079]], "relaxed_in": "r²SCAN+rVV10", "starting_structure": "a measured one from the Crystallography Open Database"}, "values": {"sites": {"Cd": {"Vzz_1e21_V_per_m2": -6.21, "asymmetry": 0.06}, "C1": {"Vzz_1e21_V_per_m2": 3.22, "asymmetry": 0.43}, "C2": {"Vzz_1e21_V_per_m2": 3.97, "asymmetry": 0.14}, "C3": {"Vzz_1e21_V_per_m2": 3.21, "asymmetry": 0.56}, "C4": {"Vzz_1e21_V_per_m2": 3.5, "asymmetry": 0.67}, "N1": {"Vzz_1e21_V_per_m2": -8.71, "asymmetry": 0.08, "isotope": "14N", "quadrupole_coupling_size_MHz": 4.3, "highest_NQR_line_MHz": 3.31}, "N2": {"Vzz_1e21_V_per_m2": -11.5, "asymmetry": 0.03, "isotope": "14N", "quadrupole_coupling_size_MHz": 5.71, "highest_NQR_line_MHz": 4.32}, "H1": {"Vzz_1e21_V_per_m2": 2.75, "asymmetry": 0.11, "isotope": "2H", "quadrupole_coupling_size_MHz": 0.19, "highest_NQR_line_MHz": 0.148}, "H2": {"Vzz_1e21_V_per_m2": 2.78, "asymmetry": 0.06, "isotope": "2H", "quadrupole_coupling_size_MHz": 0.192, "highest_NQR_line_MHz": 0.147}, "H3": {"Vzz_1e21_V_per_m2": 2.83, "asymmetry": 0.07, "isotope": "2H", "quadrupole_coupling_size_MHz": 0.196, "highest_NQR_line_MHz": 0.15}, "Br": {"Vzz_1e21_V_per_m2": -16.1, "asymmetry": 0.25, "Vzz_axis": "along a", "isotope": "79Br", "quadrupole_coupling_size_MHz": 120, "highest_NQR_line_MHz": 60.6}}}, "ground_state": {"method": "r²SCAN+rVV10", "program": "dft", "energy_above_hull_meV_per_atom": 310, "magnetic_order": "none"}, "notes_on_the_results": {"notes": ["By Löwdin's projections, Br's p orbital along the axis of Vzz holds 1.96 electrons, and the two across it 1.86 each on average. These counts move charge from anions to cations, so they compare only between sites with like neighbours, and to about 0.03 electron. In our tests an imbalance of under 0.2 electron followed the gradient poorly."]}, "run_times": {"this_property": ["r²SCAN+rVV10 single point with electric field gradients (42 atoms, 96 k-points): 12 s on 16 vCPUs (AMD EPYC).", "r²SCAN+rVV10 single point (42 atoms, 96 k-points): 27 s on 16 vCPUs (AMD EPYC).", "Together these used 10 vCPU-minutes."]}}